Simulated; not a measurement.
{"formula": "Ba8Sr6Ni", "space_group": "R-3", "property": "magnetic moments under pressure", "method": {"name": "r²SCAN, from cells of slightly less and more volume with the shape and atoms relaxed, at 0 K", "program": "dft", "known_error": "In our tests of r²SCAN on three strongly magnetic metals, the net moment's fall with pressure was within 12% of the measured one in two of them, but three times too small in YFe₂, and in 29 crystals whose d ln m/d ln V was 1 or more, another meta-GGA found no magnetic order in half, and typically differed by a factor of two in the rest."}, "notes": ["The remaining notes are on the crystal's structure and ground state.", "r²SCAN can give a metal moments that are too large, or that the real one lacks, and can choose the wrong order."], "values": {"log_moment_slope_with_log_volume": 0.09, "hydrostatic_bulk_modulus_GPa": 10.4}, "structure": {"cell": {"a": 11.805, "c": 21.983}, "sites": [["Ba", "6c", 0, 0, 0.2545], ["Ba", "18f", 0.0461, 0.2321, 0.9189], ["Sr", "18f", 0.0548, 0.2363, 0.4192], ["Ni", "3a", 0, 0, 0]], "relaxed_in": "r²SCAN", "starting_structure": "a guess, made by putting other elements into another crystal's structure, and relaxing or resizing it with learned potentials"}, "ground_state": {"method": "r²SCAN", "program": "dft", "energy_above_hull_meV_per_atom": 18, "magnetic_order": "ferromagnetic", "kind_of_order_is_decided_in_this_method": false}, "notes_on_the_results": {"notes": ["With 2% less and more volume (steps of 0.02 in ln V), and the shape and atoms relaxed, in the same magnetic order, the pressure changes by +0.21 and −0.20 GPa, which is a bulk modulus of 10.4 GPa. Each 1% of volume changes a by 0.32% and c by 0.36%.", "The integral of the spin density's size, which is 0.50 μB per atom, changes by −0.17% when squeezed and by +0.18% when stretched, so d ln m/d ln V is 0.09. The net moment changes by −0.015 and +0.012 μB per formula unit."]}, "run_times": {"this_property": ["r²SCAN relaxation in a fixed cell, 5 runs (15 atoms, 5×5×5 k-mesh, spin-polarised): from 1.7 min to 3.2 min (both of those: 2 steps) on 16 vCPUs, summing to 11 min."]}}